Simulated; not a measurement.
{"film": "amorphous In–Ga–Zn oxide (In:Ga:Zn = 1:4:1)", "defect": "one H in an oxygen vacancy", "series": "Single H atoms in oxygen vacancies in amorphous In–Ga–Zn oxide (In:Ga:Zn = 1:4:1), from site to site", "method": "Plane-wave PAW DFT in our DFT code, at the one k-point (¼, ¼, ¼) and at the film's own fixed lattice. r²SCAN found the structures, with the middle of a smooth cutoff at 330 eV in the searches and then at 540 eV. HSE06, DD-PBE0 and HISS are single points at those structures, at 510 eV. DD-PBE0 has 1/ε∞ = 0.294 of exact exchange, by the film's calculated ε∞, and HISS is a double range-separated hybrid. An even number of electrons was relaxed without spin, and then tested for a lower magnetic state in r²SCAN, but in the hybrids only at saddles with a narrow gap. \"HSE06, relaxed\" is no single point, but has each structure converged again in HSE06. At each charge DFT relaxed starting structures about the site, and for a full shell that stayed there a learned potential proposed more. The lowest form at the site was taken, which needn't be the lowest in the cell. Where hops were searched, it then settled, step by step, into any lower minimum that it reaches with its electrons kept, either over less than 0.2 eV or, if that minimum is no hop away, by a way no higher than its lowest hop. Values are for the settled form unless they say otherwise. Only forms with the H on metal were searched, and a hydroxyl beside trapped electrons may lie lower. Further electrons count as the defect's if a metal within 4.2 Å of the H has a good share of them, so their trap may be a new bond beside it. Some starts at −1 moved metals or an O by 1 to 3 Å to make room for one, and how fast such a form arises is unknown. The learned potential followed up only the first round of those starts, and only where that gave a new or lower form. A formation energy has the Fermi level at the conduction edge, counts O from ½O₂ and H from ½H₂ at rest, and has Kumagai and Oba's correction for a charge's images. A level (q/q′) is the Fermi level at which those charges tie. Levels are counted from the same method's conduction edge in the perfect cell, with its atoms at rest, so a negative one is in the gap and a positive one in the band. That edge is at Γ, from a 2×2×2 mesh. Electrons that spread over more than a quarter of the atoms are the band's, and give no value. Atoms' shares and charges, lengths and harmonic wavenumbers are r²SCAN's. A free energy adds the ideal gas and three modes for each atom that comes or goes, and no other change in the film's vibrations or edges. To see whether the glass itself had relaxed, each full shell's form was undone, with any missing O put back in the best of up to 25 holes. A form one hop away wasn't, and may include such a gain. It's the end of one of the lowest few hops, and others may end lower. In, Ga and Zn count as bonded to O within 2.65, 2.35 and 2.5 Å, and to H within 2.45, 2.2 and 2.25. A bond to O is broken or made if it passes that by 0.15 Å on both sides. Coordinates are in Å from the O, the vacant site, the H or the middle of two H.", "film's_making": "The film is modelled by 8 cubic, periodic and stoichiometric cells of 174 atoms, with no surface and no hydrogen of their own. A learned potential cooled each from a melt, at 10 K/ps from 1,900 to 700 K, at no pressure. r²SCAN relaxed the cells to zero pressure, though a cube keeps a shear stress of about 1 GPa, and aged them: it put a vacancy (neutral, and +2) or a proton at each O, or a hydride beside each metal atom, relaxed, undid that and relaxed again, and kept any form that was over 0.04 eV lower with no O–O or metal–metal bond. A wider search can still find lower ones. A sputtered or ALD film isn't made so, and its structure may differ.", "known_errors": "At 34 sites r²SCAN's search was repeated with twice the effort and another seed. Of their 60 forms, 49 kept their energy within 0.05 eV. Seven came out lower, by up to 0.4 eV (about 30% of r²SCAN's gap), and four higher, by up to 0.75. Forms in five compositions were relaxed again in cells eight times as large, in r²SCAN at the lower cutoff and with no new search. Some bare vacancies then gave their electrons to the band, and fell by 0.4 to 1.5 eV (30% of r²SCAN's gap or more), so the small cell can hold forms that a film wouldn't. They were all three neutral ones whose filled level lay within 0.3 eV of the conduction edge, three of 13 from there to 0.7, and seven of nine at +1 within 0.6, but none of 13 deeper forms. With electrons kept at the defect, 39 levels moved by 0.05 eV (root mean square; 4% of that gap), and 81 formation energies by 0.06, but 20 others, in which more than five atoms move over 0.5 Å, by 0.18 (15%). At the same structures, 16 r²SCAN levels differed in VASP by 0.04 eV, and 40 formation energies by 0.07 (root mean squares; 3 and 5% of the gap). From each method's conduction edge, 29 levels lay on average 0.57 eV higher in r²SCAN than in the RPA with G₀W₀'s edge, and 0.40 higher in HSE06 (19 and 14% of G₀W₀'s gap). DD-PBE0's and HISS's differed from the RPA's by 2 and 5% of it (root mean squares), though their gaps are 17% wider. Those tests were made before starts that rearrange the film were added at −1. With about twice the starts, that form's energy then stayed within 0.05 eV at 11 of 16 sites, fell at two, by up to 0.7 eV (about half of r²SCAN's gap), and rose at three, by up to 0.5. In cells eight times as large, 20 forms with two electrons trapped beside one H were relaxed again too. Five of the nine whose filled level lay over r²SCAN's conduction edge or within 0.3 eV of it gave them to the band, but none of 11 deeper ones. With their electrons kept, their levels moved by 0.05 eV (root mean square; 3% of r²SCAN's gap). ", "lab_check": "We found no measured thermodynamic level or formation energy of this defect in an amorphous film, so those and their trends with composition are unchecked. In crystalline ZnO, r²SCAN makes H on an O site a shallow donor, as is observed. Five of hydrogen's harmonic wavenumbers in crystalline ZnO and In₂O₃ were 5.3% from measured ones in r²SCAN (root mean square, with the stretches' anharmonicity taken out), which just misses our bar of 5%. This defect's two were 8% low and 5% high. HSE06's gap of amorphous InGaZnO₄ is 21% under measured ones, and DD-PBE0's and HISS's are 8 to 9% over.", "cell": {"atoms": "In12 Ga48 Zn12 O102", "side_Å": 12.86, "film's_density_g/cm³": 5.53}, "site": "cell 5, site 133 (Ga3Zn), an O that was chosen at random, apart from its cell's others", "that_O_in_the_perfect_film": {"its_metals_(and_how_many_O_each_has)": "Ga at 1.85 Å (4 O), Ga at 1.90 Å (5 O), Ga at 2.13 Å (5 O), Zn at 2.20 Å (5 O)", "Bader_charge_e": -1.32, "electron's_potential_energy_over_the_mean_at_O_eV": 0.06, "atoms_within_3.5_Å_xyz": "O 0.00 0.00 0.00; Ga 1.53 0.60 -0.84; Ga -0.02 -0.21 1.89; Ga -1.95 0.84 -0.02; Zn -0.60 -0.90 -1.92; O -2.10 -0.40 1.36; O -1.89 0.47 -1.86; O -1.14 2.54 0.11; O 1.24 -0.25 -2.50; O 0.22 1.59 2.43; O 2.82 -0.71 -0.55; O 1.64 -1.07 2.25; O 1.83 2.38 -0.86; O 0.12 -3.11 1.11"}, "cell's_gap_eV": {"r²SCAN": 1.69, "HSE06": 2.87, "DD-PBE0": 4.02, "HISS": 3.81, "HSE06, relaxed": 2.9}, "calculated_static_permittivity_in_the_correction": 11.9, "charges": [{"charge": "+1", "starting_structures": "23", "hydrogen_is": "H on metal", "hydrogen": [{"nearest_O_Å": 2.495, "its_metals": "Ga at 1.63 Å (3 O), Ga at 1.82 Å (4 O)", "Bader_charge_e": -0.47}], "from_the_chosen_site_Å": 0.36, "film's_change": {"furthest_move": "Zn by 0.41 Å"}, "atoms_within_3.5_Å_xyz": "H 0.00 0.00 0.00; Ga 1.18 0.41 -1.04; Ga -0.30 -0.33 1.76; O -2.19 -0.62 1.02; Ga -2.50 0.72 -0.22; O -0.05 1.44 2.28; O 1.32 -1.23 2.02; O -1.51 2.29 0.02; O 2.52 -0.84 -0.76; O 0.85 -0.46 -2.66; O 1.47 2.19 -1.03; O -2.00 0.41 -1.98; Zn -1.10 -1.14 -2.45; Ga 2.84 -1.41 1.00; O -0.15 -3.27 0.87; Ga -0.66 3.07 1.49", "H's_wavenumbers_cm⁻¹": [1763, 890, 664], "formation_energy_eV": {"r²SCAN": 3.39, "HSE06": 3.48, "DD-PBE0": 4.01, "HISS": 4.13, "HSE06, relaxed": 3.5}, "of_which_the_images'_correction_in_r²SCAN_eV": 0.12, "to_add_for_a_free_energy_eV": {"for its O, against 0.2 bar of O₂": {"100 °C": -0.4}, "for its H, against 0.05 bar of H₂": {"100 °C": 0.32}, "note": "Those two gases can't be in equilibrium together. In H₂, water sets a far lower potential for O, which wasn't calculated."}}, {"charge": "0", "starting_structures": "12, of which 9 gave electrons to the conduction band", "hydrogen_is": "H on metal", "hydrogen": [{"nearest_O_Å": 2.462, "its_metals": "Ga at 1.67 Å (5 O), Zn at 1.85 Å (5 O)", "Bader_charge_e": -0.45}], "trapped_electrons": {"of_the_highest_filled_level": "Ga with 3 O has 30% (and gains 0.48 e), Ga with 4 O has 12% (and gains 0.21 e)", "closest_of_those_metals": "Ga–Ga at 3.08 Å, against 3.24 in the perfect film"}, "from_the_chosen_site_Å": 2.94, "film's_change": {"furthest_move": "O by 0.55 Å", "move_over_0.5_Å": "1 O and 1 Zn", "bonds_made": "1 Zn–O"}, "trapped_electrons'_Kohn–Sham_level_eV": {"r²SCAN": -0.76, "HSE06": -1.37, "DD-PBE0": -2.39, "HISS": -2.0, "HSE06, relaxed": -1.34}, "formation_energy_eV": {"r²SCAN": 5.54, "HSE06": 5.47, "DD-PBE0": 5.55, "HISS": 5.92, "HSE06, relaxed": 5.46}}, {"charge": "−1", "starting_structures": "109, of which 45 gave electrons to the conduction band, 6 trapped their charge elsewhere in the film and 5 went to another place or bonding", "hydrogen_is": "H on metal", "hydrogen": [{"nearest_O_Å": 2.651, "its_metals": "Ga at 1.57 Å (3 O)", "Bader_charge_e": -0.41}], "trapped_electrons": {"of_the_highest_filled_level": "In with 4 O has 20% (and gains 0.66 e), Ga with 3 O has 15% (and gains 0.56 e)", "closest_of_those_metals": "In–Ga at 2.52 Å, against 3.34 in the perfect film"}, "from_the_chosen_site_Å": 0.19, "film's_change": {"furthest_move": "Ga by 1.29 Å", "move_over_0.5_Å": "1 Ga, 1 O and 1 Zn", "bonds_broken": "1 In–O, 1 Ga–O and 1 Zn–O", "bonds_made": "1 Zn–O"}, "atoms_within_3.5_Å_xyz": "H 0.00 0.00 0.00; Ga 1.27 0.67 -0.63; Zn -0.79 -0.81 -2.08; Ga -2.29 0.96 0.06; O 1.15 -0.19 -2.38; O -1.91 0.64 -1.75; O -2.36 -0.37 1.21; O 1.04 1.97 1.59; O 2.75 -0.47 -0.41; O -1.31 2.54 0.26; Ga 0.73 0.52 2.83; O 1.82 2.37 -1.01; O 1.79 -0.93 2.47; O 0.12 -3.00 1.07", "H's_wavenumbers_cm⁻¹": [1863, 749, 689], "trapped_electrons'_Kohn–Sham_level_eV": {"r²SCAN": -0.48, "HSE06": -1.17, "DD-PBE0": -2.17, "HISS": -1.75, "HSE06, relaxed": -1.24}, "formation_energy_eV": {"r²SCAN": 4.96, "HSE06": 4.52, "DD-PBE0": 4.12, "HISS": 4.5, "HSE06, relaxed": 4.49}, "of_which_the_images'_correction_in_r²SCAN_eV": 0.1, "to_add_for_a_free_energy_eV": {"for its O, against 0.2 bar of O₂": {"100 °C": -0.4}, "for its H, against 0.05 bar of H₂": {"100 °C": 0.32}, "note": "Those two gases can't be in equilibrium together. In H₂, water sets a far lower potential for O, which wasn't calculated."}}], "level_(+1/−1)_from_the_conduction_edge_eV": {"r²SCAN": 0.78, "HSE06": 0.52, "DD-PBE0": 0.05, "HISS": 0.19, "HSE06, relaxed": 0.49}, "stable_charge_at_the_conduction_edge,_before_any_hop": {"r²SCAN": "+1", "HSE06": "+1", "DD-PBE0": "+1", "HISS": "+1", "HSE06, relaxed": "+1"}, "those_methods_agree_on_it": true, "formation_energy_of_this_site's_vacancy_with_no_H,_before_any_settling_elsewhere,_by_charge_eV": {"+2": {"r²SCAN": 3.72, "HSE06": 3.95, "DD-PBE0": 5.0, "HISS": 5.13, "HSE06, relaxed": 3.99}, "0": {"r²SCAN": 3.93, "HSE06": 3.77, "DD-PBE0": 3.88, "HISS": 4.24, "HSE06, relaxed": 3.77}}, "energy_of_filling_it_from_H₂,_for_each_H,_with_electrons_at_the_conduction_edge_eV": {"from charge 0 to +1": {"r²SCAN": -0.55, "HSE06": -0.29, "DD-PBE0": 0.13, "HISS": -0.11, "HSE06, relaxed": -0.26}, "from charge +2 to +1": {"r²SCAN": -0.33, "HSE06": -0.47, "DD-PBE0": -0.99, "HISS": -1.0, "HSE06, relaxed": -0.49}}, "note_on_the_runs": "A run of rough relaxations has up to four, with the time of all and the steps of the longest.", "run_times": ["rough r²SCAN relaxations of a search, in our DFT code, 65 runs (174 atoms): 72 to 1,693 s each on 4 vCPUs (AMD EPYC, AMD EPYC 9755, Intel Xeon).", "relaxations with a learned potential, and not DFT, 2 runs (174 atoms): 5 to 8 s each on one shared H100.", "r²SCAN relaxation and single point, in our DFT code, 5 runs (174 atoms): 227 to 1,063 s each on 8 vCPUs (AMD EPYC, AMD EPYC 9755, Intel Xeon).", "single points in HSE06, DD-PBE0, HISS, with the search for lower states, in our DFT code, 5 runs (174 atoms): 41 to 150 s each on one H100.", "HSE06 relaxation and single point, in our DFT code, 5 runs (174 atoms): 23 to 64 s each on one H100.", "r²SCAN force constants by finite differences, in our DFT code, 3 runs (174 atoms): 291 to 1,084 s each on 8 vCPUs (AMD EPYC 9755, Intel Xeon).", "the molecule O₂ in each method, in our DFT code (2 atoms): 68 s on one H200.", "the molecule H₂ in each method, in our DFT code (2 atoms): 68 s on one H200.", "single points in r²SCAN, HSE06, DD-PBE0, HISS, with the search for lower states, in our DFT code (174 atoms): 129 s on one H100.", "single points in HSE06, with the search for lower states, in our DFT code (174 atoms): 39 s on one H100."]}